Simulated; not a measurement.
{"formula": "Pd2PtAu2", "space_group": "C2/m", "property": "magnetic ground state among collinear orders", "method": {"name": "r²SCAN", "program": "dft", "known_error": "On metals with no moment on V to Ni or in an f shell in our tests, it told rightly whether a magnet has a net moment or is an antiferromagnet in 4 of 7, gave moments to 7 of 18 that have no magnetic order, and made weak magnets' moments several times too large. Its competing phases and elements may have used any of our builds. Put on one zero, their energies agreed within 0.13 meV per atom in nine of ten, but about one magnetic run in fifty ended in another state."}, "notes": ["The moments are spins alone, and a site's is that within a sphere whose radius is about 0.4 of its atom's shortest bond.", "The values with spin–orbit coupling rest on a further run, with no atom moved and the spins started along c. All the others leave it out."], "caution": "Some of these results are doubtful; see the notes after them.", "values": {"magnetic_order": "ferromagnetic", "kind_of_order_is_decided_in_this_method": false, "net_moment_μB_per_formula_unit": 0.47, "magnetisation_T": 0.067, "site_moments_μB": {"Pd": 0.13, "Pt": 0.18}, "spin_polarisation_at_fermi_level_percent": -22, "with_spin_orbit": {"sizes_of_spin_moments_μB": {"Pt": 0.0}, "net_spin_moment_μB_per_formula_unit": 0.0}, "without_it_on_the_same_k_points": {"sizes_of_spin_moments_μB": {"Pt": 0.18}, "net_spin_moment_μB_per_formula_unit": 0.45}, "list_of_orders": [{"order": "parallel spins", "energy_meV_per_magnetic_atom": 0}, {"order": "no moments", "energy_meV_per_magnetic_atom": 0.7}]}, "structure": {"cell": {"a": 7.423, "b": 4.76, "c": 4.885, "beta": 110.58}, "sites": [["Pd", "4i", 0.3985, 0, 0.193], ["Pt", "2a", 0, 0, 0], ["Au", "4i", 0.201, 0, 0.6022]], "relaxed_in": "r²SCAN", "starting_structure": "a calculated one from the Alexandria database"}, "ground_state": {"method": "r²SCAN", "program": "dft", "energy_above_hull_meV_per_atom": 96}, "notes_on_the_results": {"notes": ["By their coarse meshes of k-points, the list's energies can be several meV off.", "The polarisation is averaged over about 0.1 eV, and is negative since it favours the minority spin.", "The magnetic order is undecided, since the lowest states are too close to rank with confidence. One of them has no moments, and the values are for another. DFT often gives a metal weak moments that the real one lacks, so this one's may not be real.", "This is the lowest state found from 14 collinear starts. The list's distances and energies, per Pd or Pt atom, are from rougher runs with fewer k-points, on the structure relaxed from parallel spins. With the two compared states relaxed and with the full k-points, the best other state lies 1.1 meV per Pd or Pt atom higher.", "Its states at the Fermi level have no value with spin–orbit coupling, since the ground state and the further runs with it and without it don't all have the same net moment, which may or may not be the coupling's doing.", "The moments vanish in a run with spin–orbit coupling, so the magnetic order that is given may exist only without it."]}}